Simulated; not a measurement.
{"formula": "CaZr4Ir5", "space_group": "P4/mmm", "property": "relaxed structure and formation energy", "method": {"name": "r²SCAN", "program": "our DFT code", "known_error": "On alloys and other crystals with few anions or none in our tests, it missed measured formation enthalpies by 0.05 eV per atom and volumes by 1.5% on average. Its competing phases and elements may have used any of our builds. Put on one zero, their energies agreed within 0.13 meV per atom in nine of ten, but about one magnetic run in fifty ended in another state."}, "notes": ["A learned potential took the relaxation's first steps, and DFT finished it. No distortion of lower symmetry was looked for, except any that an order of spins or orbitals brings, so the crystal may be unstable against one.", "The values with spin–orbit coupling rest on a further run, with no atom moved. All the others leave it out. In our tests on six compounds, our DFT code and VASP differed by 0.01 eV per atom on average in the coupling's effect on the formation energy.", "The hull is built from a list of measured and predicted phases of these elements, in the same method. Most of those were relaxed by a learned potential and then loosely by DFT, which in a few left the potential's cell as it was.", "In our tests the cohesive energies of 22 transition metals missed by 0.4 eV per atom on average, and a compound carries its elements' errors in proportion.", "The states at the Fermi level are averaged over about 0.1 eV.", "A label such as Zr1 counts that element's sites, in the structure's order.", "The formation energy is relative to fcc Ca, ω-Zr (lower in r²SCAN than its usual form) and fcc Ir.", "Our list of phases has no other structure of this formula, so none was compared."], "caution": "Some of these results are doubtful; see the notes after them.", "values": {"formation_energy_eV_per_atom": -0.814, "energy_above_hull_meV_per_atom": 60, "cohesive_energy_eV_per_atom": 6.86, "band_gap_eV": 0.0, "states_at_fermi_level_per_eV_per_atom": 0.65, "unenhanced_sommerfeld_coefficient_mJ_per_K2_per_mol_of_atoms": 1.52, "density_g_per_cm3": 12.29, "volume_Å3_per_atom": 18.46, "magnetic_order": "none", "formation_energy_with_spin_orbit_eV_per_atom": -0.798, "band_gap_with_spin_orbit_eV": 0.0, "states_at_fermi_level_with_spin_orbit_per_eV_per_atom": 0.66, "dimensions_of_bonding": 3, "is_polar": false, "nearest_neighbours_Å": {"Zr–Ir": 2.72, "Ca–Ir": 3.15}, "neighbours": {"Ca": "8 Ir at 3.15 Å and 4 Ca at 3.27 Å", "Zr1": "8 Ir (4 at 2.72 and 4 at 2.91 Å) and 5 Zr (4 at 3.27 and 1 at 3.40 Å)", "Zr2": "8 Ir (4 at 2.83 and 4 at 2.85 Å) and 6 Zr (4 at 3.27, 1 at 3.33 and 1 at 3.40 Å)", "Ir1": "8 Zr at 2.85 Å and 6 Ir (4 at 3.27 and 2 at 3.30 Å)", "Ir2": "4 Zr at 2.72 Å, 4 Ca at 3.15 Å and 5 Ir (1 at 3.22 and 4 at 3.27 Å)", "Ir3": "8 Zr (4 at 2.83 and 4 at 2.91 Å) and 6 Ir (1 at 3.22, 4 at 3.27 and 1 at 3.30 Å)"}, "shortest_distances_of_other_pairs_Å": {"Ca–Zr": 3.59}, "lowest_mixture_of_other_formulas": [{"formula": "ZrIr", "space_group": "Cmcm", "share_of_atoms": 0.7, "formation_energy_eV_per_atom": -0.972, "structure_is_from": "the Materials Project"}, {"formula": "Ca2ZrIr3", "space_group": "P6_3/mmc", "share_of_atoms": 0.3, "formation_energy_eV_per_atom": -0.643, "structure_is_by_analogy": true}], "energy_above_that_mixture_meV_per_atom": 60}, "structure": {"cell": {"a": 3.266, "c": 17.312}, "sites": [["Ca", "1a", 0, 0, 0], ["Zr", "2g", 0, 0, 0.2071], ["Zr", "2g", 0, 0, 0.4037], ["Ir", "1d", 0.5, 0.5, 0.5], ["Ir", "2h", 0.5, 0.5, 0.1237], ["Ir", "2h", 0.5, 0.5, 0.3096]], "relaxed_in": "r²SCAN", "before_relaxation": {"source": "a calculated one from the Alexandria database", "space_group": "P4/mmm", "cell": {"a": 3.322, "c": 17.051}, "sites": [["Ca", "1a", 0, 0, 0], ["Zr", "2g", 0, 0, 0.2065], ["Zr", "2g", 0, 0, 0.403], ["Ir", "1d", 0.5, 0.5, 0.5], ["Ir", "2h", 0.5, 0.5, 0.1232], ["Ir", "2h", 0.5, 0.5, 0.3087]]}}, "notes_on_the_results": {"notes": ["In a separate calculation of its elastic constants at 0 K, a strain lowered the structure's energy, so it came out mechanically unstable. These values are for it undistorted.", "Weak moments appear on a coarse mesh of k-points, but not on the finest."]}, "run_times": {"relaxation_and_ground_state": ["The learned potential PET-MAD, first guess at the structure, which DFT may not use (10 atoms): 14 s on 4 vCPUs (Intel Xeon).", "Our DFT code, r²SCAN single point, 11 runs: from 11 s (10 atoms, 162 k-points, light settings) to 36 s (20 atoms, 81 k-points, spin-polarised, light settings) on 4 vCPUs (AMD EPYC), summing to 4.2 min.", "Our DFT code, r²SCAN single point, 2 runs (10 atoms, 484 k-points, spin-polarised): 18 to 21 s each on 16 vCPUs (Intel Xeon).", "Our DFT code, r²SCAN relaxation, 2 runs (10 atoms): 13 s (484 k-points, 5 steps) and 63 s (256 k-points, spin-polarised, 11 steps) on 16 vCPUs (AMD EPYC).", "Our DFT code, r²SCAN single point with band energies (10 atoms, 288 k-points, bands at 141 k-points): 11 s on 16 vCPUs (AMD EPYC).", "Our DFT code, r²SCAN single point with density of states (10 atoms, 98 k-points, 784-point k-mesh for the density of states): 19 s on 4 vCPUs (AMD EPYC).", "Our DFT code, r²SCAN+SOC single point with density of states (10 atoms, 98 k-points, 784-point k-mesh for the density of states): 23 s on 16 vCPUs (Intel Xeon).", "Together these used 59 vCPU-minutes."]}}